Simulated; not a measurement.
{"formula": "Ag2In2SiSe6", "space_group": "Cc", "property": "surface energy and band edges", "of": {"face": "(0 0 1)", "terminations": ["AgSe, with In at 0.13 Å beneath it as cut", "Se, with InSe at 0.34 Å beneath it as cut"]}, "method": {"name": "r²SCAN+rVV10 on a slab", "program": "dft"}, "notes": ["The cut breaks 4.2 In–Se (2.61 to 2.63 Å) and 2.1 Ag–Se (2.75 Å) bonds per nm², besides 2.1 Ag–Se (3.43 Å) contacts, for the two new faces together.", "The slab's two sides differ, so its energy and stress are their means, and any pair of numbers is in the order of the terminations.", "The slab is bare and stoichiometric. A learned potential (PET-OMat) chose its cut.", "The remaining notes are on the crystal's structure and ground state.", "r²SCAN+rVV10 puts Cu's and Ag's filled d levels too high, so such a compound's gap is typically 0.6 to 1.1 eV too narrow, and can close."], "caution": "Some of these results are doubtful; see the notes after them.", "structure": {"cell": {"a": 12.702, "b": 7.45, "c": 12.642, "beta": 109.45}, "sites": [["Ag", "4a", 0, 0.0918, 0], ["Ag", "4a", 0.2013, 0.2931, 0.6633], ["In", "4a", 0.0198, 0.4047, 0.3087], ["In", "4a", 0.3376, 0.0598, 0.0079], ["Si", "4a", 0.2723, 0.2356, 0.25], ["Se", "4a", 0.0107, 0.2617, 0.494], ["Se", "4a", 0.1962, 0.0058, 0.8043], ["Se", "4a", 0.1976, 0.2674, 0.0619], ["Se", "4a", 0.2285, 0.4796, 0.335], ["Se", "4a", 0.392, 0.2391, 0.6214], ["Se", "4a", 0.4598, 0.2466, 0.2946]], "relaxed_in": "r²SCAN+rVV10", "starting_structure": "a calculated one from the Materials Project", "slab": {"atoms": 44, "thickness_A": 23.8, "surface_cell": {"a": 7.36, "b": 7.36, "gamma": 119.2}}}, "values": {"mean_surface_energy_J_per_m2": null, "ionisation_energy_eV": null, "electron_affinity_eV": null}, "ground_state": {"method": "r²SCAN+rVV10", "program": "dft", "energy_above_hull_meV_per_atom": 0, "magnetic_order": "none"}, "notes_on_the_results": {"notes": ["As cut, the slab has an electric field inside, from a polar cut or from charge that passes between its sides, and it wasn't relaxed. Another termination of this face needn't have one. Such a field tilts a slab's levels, and makes its energy depend on its thickness. So its figures are unreliable, and none is given as a value."], "on_the_method": {"known_error": "None applies, since it gives no value."}}, "run_times": {"this_property": ["The learned potential PET-OMat, first guess at the structure, which DFT may not use (22 atoms): 9 s on 4 vCPUs (AMD EPYC).", "The learned potential PET-OMat, screening and relaxations of candidate slabs, 5 runs (at most 128 atoms): from 68 s (1 face) to 6.0 min (14 faces) on 16 vCPUs, summing to 13 min.", "r²SCAN+rVV10 single point, 35 runs: from 17 s (22 atoms, 48 k-points) to 15 min (132 atoms, 20 k-points, cell with vacuum) on 16 vCPUs, summing to 1.7 h.", "r²SCAN+rVV10 relaxation in a fixed cell, 3 runs (44 atoms, 6 k-points, cell with vacuum): from 65 s (7 steps) to 91 s (9 steps) on 16 vCPUs (AMD EPYC), summing to 3.7 min.", "r²SCAN+rVV10 single point with band energies, 2 runs (22 atoms, bands at 1 k-point): 14 s (32 k-points) and 14 s (30 k-points) on 16 vCPUs (AMD EPYC).", "HSE06 single point (22 atoms, 30 k-points): 42 s on 32 vCPUs (AMD EPYC).", "Together these used 33 vCPU-hours.", "These runs were for 9 cuts of its faces together."]}}